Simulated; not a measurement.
{"formula": "NbRh5Si", "space_group": "P4/mmm", "property": "orbital make-up of the electronic states", "method": {"name": "r²SCAN, with Löwdin's projections of the states", "program": "our DFT code", "known_error": "In our tests on 61 crystals, our DFT code and VASP agreed within 0.05 eV on a centre and 1 point on a share nine times in ten, but another choice of orbitals often changes a share by 10 to 60% of itself, and typically moves a centre by 0.1 eV, or by 0.3 for an early metal's d and 0.7 for a metal's p."}, "notes": ["Our DFT code projects the states on free atoms' orbitals, made orthogonal by Löwdin's method, and our own script averages over energy, so counts and shares are approximate.", "A shell's centre is the mean energy of the middle 80% of its filled states, over all its element's atoms, and its marks are the means around their 10% and 90% points. Its count includes its share of the bonds, so a formally empty shell has one too.", "Energies are from the Fermi level, and states are counted down to −12 eV, or −17 for Nb 4d and Si 3p. A shell may have gaps between its marks, so its centre is a mean and needn't be a level. Weight in a distant band can pull a mark far out, and the centre too.", "Densities of states are of both spins, and are converged to about 5%, except beside narrow peaks and in dips. Those at the Fermi level are averaged over about 0.1 eV, so beside a steep edge they take in its tail.", "The rest of the states lies in shells that aren't named, such as most elements' outer s, or in no orbital, as between the atoms. Most metals' empty p shells aren't projected on, so their neighbours' counts and shares take in part of that weight."], "structure": {"cell": {"a": 3.919, "c": 6.59}, "sites": [["Nb", "1a", 0, 0, 0], ["Rh", "1c", 0.5, 0.5, 0], ["Rh", "4i", 0, 0.5, 0.2872], ["Si", "1d", 0.5, 0.5, 0.5]], "relaxed_in": "r²SCAN", "starting_structure": "a calculated one from the Alexandria database"}, "values": {"filled_shells": {"Nb 4d": {"electrons_per_atom": 4.0, "centre_eV": -2.98, "lower_mark_eV": -5.1, "upper_mark_eV": -0.8}, "Rh 4d": {"electrons_per_atom": 8.2, "centre_eV": -2.8, "lower_mark_eV": -5.1, "upper_mark_eV": -0.8}, "Si 3p": {"electrons_per_atom": 2.7, "centre_eV": -4.11, "lower_mark_eV": -6.0, "upper_mark_eV": -1.0}}, "states_at_the_fermi_level_per_eV_per_atom": 0.57, "mean_states_per_eV_per_atom_in_ranges_from_the_fermi_level": {"−1.5 to 0 eV": 1.06, "−0.3 to 0 eV": 0.6, "0 to 0.3 eV": 0.72, "0 to 1.5 eV": 0.42}, "shares_at_the_fermi_level_percent": {"Rh 4d": 78, "Nb 4d": 8, "Si 3p": 4, "the rest": 11}, "states_at_the_fermi_level_per_eV_per_atom_of_its_element": {"Nb 4d": 0.3, "Rh 4d": 0.62, "Si 3p": 0.14}}, "ground_state": {"method": "r²SCAN", "program": "our DFT code", "energy_above_hull_meV_per_atom": 33, "magnetic_order": "none"}, "notes_on_the_results": {"notes": ["Within 1.5 eV of the Fermi level the density of states, per eV and atom and averaged over about 0.1 eV, is highest (1.42) at −0.75 eV. Within 1.5 eV of the Fermi level it is lowest (0.15) at +1.05 eV."]}, "run_times": {"this_property": ["Our DFT code, r²SCAN single point with density of states (7 atoms, 486 k-points, 2,890-point k-mesh for the density of states): 36 s on 4 vCPUs (Intel Xeon)."]}}